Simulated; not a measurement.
{"formula": "Sc4Mn3Al16", "space_group": "P4/mmm", "property": "relaxed structure and formation energy", "method": {"name": "r²SCAN", "program": "dft", "known_error": "On magnetic metals in our tests, it missed measured formation enthalpies by 0.08 eV per atom and volumes by 2% on average. Its competing phases and elements may have used any of our builds. Put on one zero, their energies agreed within 0.13 meV per atom in nine of ten, but about one magnetic run in fifty ended in another state."}, "notes": ["A learned potential took the relaxation's first steps, and DFT finished it. No distortion of lower symmetry was looked for, except any that an order of spins or orbitals brings, so the crystal may be unstable against one.", "The hull is built from a list of measured and predicted phases of these elements, in the same method. Most of those were relaxed by a learned potential and then loosely by DFT, which in a few left the potential's cell as it was.", "In our tests the cohesive energies of 22 transition metals missed by 0.4 eV per atom on average, and a compound carries its elements' errors in proportion.", "The states at the Fermi level are averaged over about 0.1 eV.", "A label such as Mn1 counts that element's sites, in the structure's order.", "The formation energy is relative to hcp Sc (ferromagnetic in r²SCAN, unlike the real metal; the moments lower that metal by about 40 meV per Sc atom), antiferromagnetic δ-Mn (lower in r²SCAN than its usual form) and fcc Al.", "Our list of phases has no other structure of this formula, so none was compared.", "r²SCAN can give a metal moments that are too large, or that the real one lacks, and can choose the wrong order."], "caution": "Some of these results are doubtful; see the notes after them.", "structure": {"cell": {"a": 5.95, "c": 11.059}, "sites": [["Sc", "4i", 0, 0.5, 0.1843], ["Mn", "1a", 0, 0, 0], ["Mn", "2e", 0, 0.5, 0.5], ["Al", "2g", 0, 0, 0.2135], ["Al", "2h", 0.5, 0.5, 0.1918], ["Al", "4j", 0.2795, 0.2795, 0], ["Al", "8r", 0.2521, 0.2521, 0.3731]], "relaxed_in": "r²SCAN", "before_relaxation": {"source": "a calculated one from the Alexandria database", "space_group": "P4/mmm", "cell": {"a": 5.94, "c": 11.09}, "sites": [["Sc", "4i", 0, 0.5, 0.1858], ["Mn", "1a", 0, 0, 0], ["Mn", "2e", 0, 0.5, 0.5], ["Al", "2g", 0, 0, 0.211], ["Al", "2h", 0.5, 0.5, 0.1918], ["Al", "4j", 0.2773, 0.2773, 0], ["Al", "8r", 0.2513, 0.2513, 0.3755]]}}, "values": {"formation_energy_eV_per_atom": -0.325, "energy_above_hull_meV_per_atom": 101, "cohesive_energy_eV_per_atom": 3.95, "band_gap_eV": 0.0, "states_at_fermi_level_per_eV_per_atom": 0.36, "unenhanced_sommerfeld_coefficient_mJ_per_K2_per_mol_of_atoms": 0.86, "density_g_per_cm3": 3.29, "volume_Å3_per_atom": 17.02, "magnetic_order": "antiferromagnetic", "kind_of_order_is_decided_in_this_method": true, "net_moment_μB_per_formula_unit": 0.0, "dimensions_of_bonding": 3, "is_polar": false, "nearest_neighbours_Å": {"Mn–Al": 2.35, "Al–Al": 2.62, "Sc–Al": 2.94}, "neighbours": {"Sc": "12 Al at 2.94 to 2.99 Å [cuboctahedron]", "Mn1": "6 Al (4 at 2.35 and 2 at 2.36 Å) [octahedron]", "Mn2": "8 Al at 2.53 Å [cube]", "Al1 and Al3": "1 Mn at 2.35 to 2.36 Å, 4 Al at 2.62 to 2.82 Å and 4 Sc at 2.94 to 2.99 Å", "Al2": "8 Al (4 at 2.82 and 4 at 2.89 Å) and 4 Sc at 2.98 Å [cuboctahedron]", "Al4": "2 Mn at 2.53 Å, 7 Al at 2.76 to 3.00 Å and 2 Sc at 2.96 Å"}, "shortest_distances_of_other_pairs_Å": {"Sc–Mn": 3.49}, "lowest_mixture_of_other_formulas": [{"formula": "ScAl3", "space_group": "Pm-3m", "share_of_atoms": 0.696, "formation_energy_eV_per_atom": -0.481, "structure_is_from": "the Materials Project"}, {"formula": "Mn3Al5", "space_group": "I4/mmm", "share_of_atoms": 0.174, "formation_energy_eV_per_atom": -0.283, "structure_is_from": "Alexandria"}, {"formula": "MnAl", "space_group": "P4/mmm", "share_of_atoms": 0.13, "formation_energy_eV_per_atom": -0.324, "structure_is_from": "the Materials Project"}], "energy_above_that_mixture_meV_per_atom": 101}, "notes_on_the_results": {"notes": ["In its magnetic order, a distortion shifts atoms by up to 0.02 Å, which is averaged out in the structure that is given."]}, "run_times": {"relaxation_and_ground_state": ["The learned potential PET-OMat, first guess at the structure, which DFT may not use (23 atoms): 9 s on 4 vCPUs (AMD EPYC).", "r²SCAN single point, 2 runs (23 atoms): 24 s (128 k-points, light settings) and 33 s (36 k-points, spin-polarised) on 4 vCPUs (Intel Xeon).", "r²SCAN single point, 18 runs (spin-polarised): from 5 s (23 atoms, 100 k-points, light settings) to 93 s (46 atoms, 144 k-points) on 16 vCPUs, summing to 11 min.", "r²SCAN relaxation, 5 runs (spin-polarised): from 18 s (23 atoms, 216 k-points, 4 steps) to 94 s (46 atoms, 144 k-points, 4 steps) on 16 vCPUs (AMD EPYC), summing to 3.0 min.", "r²SCAN single point with band energies (46 atoms, 144 k-points, bands at 40 k-points, spin-polarised): 78 s on 16 vCPUs (AMD EPYC).", "Together these used 4.1 vCPU-hours."]}}